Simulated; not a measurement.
{"formula": "Ba3IrO6", "space_group": "P4/mnc", "property": "effective masses", "method": {"name": "r²SCAN without spin–orbit coupling or phonons, as the bare bands' conductivity masses, averaged over each edge's carriers at 300 K", "program": "The DFT code and BoltzTraP2 26.3.1", "known_error": "We have no test on magnets or on bands as narrow as its holes', whose masses depend strongly on the functional, and whose real carriers often hop as small polarons."}, "notes": ["A carrier's mass is the harmonic mean over directions.", "The distance to the next band is the least at one k-point, among the states within 0.1 eV of the edge.", "The masses are averaged over magnetic domains.", "Spin–orbit coupling on its heavy atoms can change the masses markedly.", "The moments are held in their order, which a real crystal may have lost at 300 K. Another order, even of nearly the same energy, can halve or double a heavy mass.", "The remaining notes are on the crystal's structure and ground state.", "The magnetic orders were compared without spin–orbit coupling, which is strong on Ir, and can change which is lowest.", "r²SCAN can choose the wrong magnetic order, or give one to a crystal that really has none."], "caution": "Some of these results are doubtful; see the notes after them.", "structure": {"cell": {"a": 6.134, "c": 8.931}, "sites": [["Ba", "2a", 0, 0, 0], ["Ba", "4d", 0, 0.5, 0.25], ["Ir", "2b", 0, 0, 0.5], ["O", "4e", 0, 0, 0.2821], ["O", "8h", 0.2229, 0.3521, 0]], "relaxed_in": "r²SCAN", "starting_structure": "a calculated one from the Alexandria database"}, "values": {"electron_mass_mₑ": 1.6, "electron_masses_by_direction_mₑ": {"in the ab plane": 2.0, "along c": 1.1}, "electron_density_of_states_mass_mₑ": 1.8, "effective_density_of_conduction_states_at_300_K_per_cm3": 6.1e+19, "distance_to_the_next_conduction_band_of_its_spin_eV": 0.1, "hole_mass_mₑ": 3.2, "hole_masses_by_direction_mₑ": {"in the ab plane": 2.2, "along c": 19}, "hole_density_of_states_mass_mₑ": 6.6, "effective_density_of_valence_states_at_300_K_per_cm3": 4.3e+20, "distance_to_the_next_valence_band_of_its_spin_eV": 0.0}, "ground_state": {"method": "r²SCAN", "program": "dft", "energy_above_hull_meV_per_atom": 17, "magnetic_order": "antiferromagnetic"}, "notes_on_the_results": {"notes": ["Two bands of one spin meet at the valence top.", "The gap of these bands, 0.74 eV, is well under HSE06's, 1.86, so their edges may be other states than the real ones, or have other shapes.", "The magnetic cell is twice as large as the crystal's primitive cell. That folds the bands, so the next band can be the same one, brought from another wavevector.", "The remaining notes are on the crystal's structure and ground state.", "The crystal lies 17 meV per atom above another structure of this formula, one from OQMD in space group C2/m.", "Without a U, the gap in r²SCAN of a compound with moments on an open d shell can be several times too narrow."]}, "run_times": {"this_property": ["r²SCAN single point with band energies, 6 runs (40 atoms, 54 k-points, spin-polarised): from 17 s (bands at 1 k-point) to 4.1 min (bands at 320 k-points) on 16 vCPUs (AMD EPYC), summing to 12 min.", "BoltzTraP2, band interpolation and Boltzmann transport (40 atoms, 24 bands, 458 irreducible k-points): 7 s on 4 vCPUs (AMD EPYC).", "Together these used 3.2 vCPU-hours."]}}